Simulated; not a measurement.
{"formula": "La2GeI2", "space_group": "P-3m1", "property": "lattice thermal conductivity", "of": {"temperature_K": 600}, "method": {"name": "the phonons' Boltzmann equation with three-phonon, four-phonon and isotope scattering, and wave-like tunnelling between branches, on forces from r²SCAN+rVV10", "program": "The DFT code, phono3py 4.13 and FourPhonon 1.3, with our own scripts for the force constants", "known_error": "In our tests near 300 K, some in PBEsol, crystals that were too anharmonic for this method or had imaginary modes came out at 0.3 to 4 times the measured value."}, "notes": ["Wavevectors q are in the reciprocal axes of the conventional cell.", "The values leave out spin–orbit coupling."], "caution": "Some of these results are doubtful; see the notes after them.", "structure": {"cell": {"a": 4.471, "c": 10.877}, "sites": [["La", "2d", "1/3", "2/3", 0.1544], ["Ge", "1a", 0, 0, 0], ["I", "2d", "1/3", "2/3", 0.6564]], "relaxed_in": "r²SCAN+rVV10", "starting_structure": "a measured one from the Crystallography Open Database"}, "values": {"conductivity_W_per_m_K": null}, "ground_state": {"method": "r²SCAN+rVV10", "program": "dft", "energy_above_hull_meV_per_atom": 0, "magnetic_order": "none"}, "notes_on_the_results": {"notes": ["The conductivity isn't settled, since in displacements as large as thermal motion's at 600 K the cubic forces are 30.8% of the harmonic ones, and we trust force constants of the lattice at rest only up to 30%. Its phonons' widths are on average 2.8% of their frequencies. The fitted force constants give no imaginary phonon.", "The solution itself came to 1.59 W/(m K), as a mean over directions. That and the figures below may be far off, and count as no values. In our tests, crystals that were too anharmonic mostly came out at 0.4 to 0.9 times their measured conductivities, but CuI at 4 times. The force constants were fitted to the forces in 114 randomly displaced supercells, with Born charges found by perturbation theory with r²SCAN.", "By direction, the solution came to 2.20 W/(m K) in the plane of a and b, and 0.38 along c. Across weak bonds the value is the least sure: in three layered crystals, other random supercells moved it by 11 to 24%, and the ratio of the best direction to the worst by up to 37%.", "The heat capacity is 1.09 MJ/(m³ K). In displacements as large as classical thermal motion's, the cubic forces are 31% of the harmonic ones. The strongest bonds set that figure, which says little of a loosely held atom. Over all the modes, most of which carry little heat, the phonons' widths are on average 2.8% of their frequencies. Four-phonon collisions make 16% of the scattering of those that carry the heat.", "Half of the heat is carried by phonons below 37 cm⁻¹, and nine tenths below 110, in a spectrum that reaches 193. Half is carried by free paths of over 17 nm, in modes that hold 2.8% of the heat capacity. Half is carried by phonons that are faster than 1.6 km/s, and half by those that live longer than 8.8 ps. These medians follow whichever modes still carry the heat, so more scattering can raise them. Those figures are of the mean over directions. In the worst one, half of the heat is carried by modes that hold 0.16% of the heat capacity, and the carriers' velocities have a median component that way of 0.97 km/s, and their lifetimes a median of 31 ps. In the best, those are 2.0%, 1.4 km/s and 8.6 ps.", "By frequency, in steps of 20 cm⁻¹ from zero, the shares of the heat are 26, 30, 20, 8, 3, 5 and 3%, with 5% above 140. By branch, counted from the lowest at each wavevector, the first 6 carry 25, 26, 27, 3, 2 and 2%, and the other 9 together 15%.", "These are the 8 modes with the largest shares of the heat on this mesh of 2,527 wavevectors, each with its number of equivalent wavevectors, its frequency, speed and lifetime, and their joint share: branch 3 at q = (1/19, 0, 0), ×6, 15 cm⁻¹, 3.3 km/s, 58 ps, 4.0%; branch 2 at q = (1/19, 0, 0), ×6, 9 cm⁻¹, 1.9 km/s, 110 ps, 2.5%; branch 3 at q = (1/19, 0, 1/7), ×6, 16 cm⁻¹, 2.9 km/s, 46 ps, 2.2%; branch 3 at q = (0, 1/19, 1/7), ×6, 17 cm⁻¹, 2.9 km/s, 31 ps, 1.5%; branch 3 at q = (1/19, 1/19, 1/7), ×12, 26 cm⁻¹, 2.9 km/s, 17 ps, 1.4%; branch 1 at q = (0, 1/19, 1/7), ×6, 10 cm⁻¹, 1.7 km/s, 81 ps, 1.3%; branch 2 at q = (0, 1/19, 1/7), ×6, 10 cm⁻¹, 1.6 km/s, 84 ps, 1.2%; branch 3 at q = (1/19, 1/19, 0), ×6, 26 cm⁻¹, 3.1 km/s, 21 ps, 1.0%. The modes nearest Γ also stand for the longer waves that the mesh misses, so their shares, and those of the lowest frequencies, depend on the mesh. The four-phonon rates are sampled at random, so the lifetime and share of a mode that is scattered mostly that way can be far off.", "It would be 24% higher without four-phonon scattering, the same with one isotope of each element, and 5% lower by relaxation times, which treat every collision as resisting the flow. Tunnelling between modes gives 5% of it, or 0.08 W/(m K), which is left out of the shares of the heat above. Our own correction for the longest sound waves, which phono3py's mesh samples poorly, gives 6% of the conductivity. In grains of 100 nm, whose walls scatter every phonon, it is 1.25 W/(m K), or 79% as much. That includes 0.08 W/(m K) of tunnelling, which was calculated again with the walls' scattering added to the modes' widths. Of the heat in those grains, tunnelling aside, half is carried below 43 cm⁻¹ and nine tenths below 118, and the lowest three branches carry 72%. With tunnelling, the conductivity within such a grain is 1.75 W/(m K) along a, 1.75 along b and 0.27 along c. Tunnelling isn't calculated again for the mean values without four-phonon scattering and with one isotope of each element, but is held at 0.08 W/(m K).", "By the fitted force constants, the lowest optical mode at Γ is 53 cm⁻¹, moving the atoms mostly perpendicular to c, with 81% of its kinetic energy on I and 19% on La; and the lowest mode of the waves that double the cell, at A, is 12 cm⁻¹, moving the atoms mostly perpendicular to c, with 49% of its kinetic energy on La, 39% on I and 12% on Ge. Under 40 cm⁻¹ the fit can be off by tens of cm⁻¹, and can hide a weak instability. A mode can be low because its atoms are heavy, so these shares needn't show which atom is held most loosely.", "A separate calculation of its harmonic spectrum, by frozen waves, found no imaginary mode at its own wavevectors.", "The remaining notes are on the crystal's structure and ground state.", "At its size, the gap in r²SCAN+rVV10 is typically 20 to 40% too narrow, by our tests, and can be under half the real one."]}, "run_times": {"this_property": ["Drawing of randomly displaced supercells: 1 s on 4 vCPUs (AMD EPYC).", "r²SCAN+rVV10 single point, 82 runs: from 9 s (25 atoms, 8 k-points) to 23 s (30 atoms, 12 k-points) on 16 vCPUs (AMD EPYC), summing to 18 min.", "r²SCAN+rVV10 single point, 36 runs (20 atoms): from 18 s (2×2×2 k-mesh) to 38 s (12 k-points) on 4 vCPUs (AMD EPYC), summing to 16 min.", "r²SCAN DFPT permittivity and Born charges with their ground state (5 atoms, 243 k-points, further k-points of its own for the field's response): 35 s on 16 vCPUs (AMD EPYC).", "phono3py and FourPhonon, phonon Boltzmann transport with three-phonon scattering and randomly sampled four-phonon processes, after a fit of force constants to given forces (5 atoms, 2,527 three-phonon q-points): 3.4 min on 16 vCPUs (AMD EPYC).", "Together these used 6.9 vCPU-hours."]}}